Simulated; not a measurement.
{"material": "amorphous MgAl₂O₄", "defect": "Sb in place of Al", "method": "These results are calculated by density functional theory, in the hybrid HSE06 unless a key names another functional. The film is modelled by 6 periodic cells, with no surface, which were chosen from 8 for a low energy and a wide gap. First the learned potential PET-MAD-S 1.6 quenched them from the melt at about 60 K/ps, with springs to keep hot anions from pairing. r²SCAN then aged each by keeping whichever of over 100 local disturbances lowered it, and r²SCAN+rVV10 relaxed it to zero stress. Plain r²SCAN then relaxed its atoms once more. Each site is a random Al atom of a cell. The film only relaxes about the defect, and isn't melted or annealed with it, so an impurity that was there during growth may be bonded otherwise. Our plane-wave PAW DFT code relaxed each charge at fixed volume and spin, first in r²SCAN (500 eV) from distorted starts and from the neighbouring charges' structures, and then in HSE06 (450 eV) from the best of those, at the k-point (¼, ¼, ¼), with Γ too for the band edges. Spin–orbit coupling and zero-point motion are left out. Charged cells have Kumagai and Oba's correction, and vertical levels that of Gake et al., both in our own code, with the film's dielectric constants from perturbation theory in r²SCAN, at Γ in one to three of its cells.", "known_error": "In our tests, mostly on vacancies, H and main-group guests in oxides and nitrides, a site's thermodynamic level in HSE06 moved by 0.05 eV in VASP at the same structures (root mean square), by 0.2 in a cell four times as large, and by 0.2 with 60% more starts, which moved a mean of six sites by 0.1. Most hardly moved, and a few by 1 eV or more. Those starts moved HSE06's vertical levels by 0.4 eV, and formation energies in both HSE06 and r²SCAN by 0.2, apart from two sites in Si₃N₄. Where we compared them, HSE06's gaps of such cells lay from about 1.5 eV under measured ones (SiO₂ and AlN) to about 1 over (Nb₂O₅), so whether a level near an edge is in a real film's gap isn't settled.", "check_against_measurements": "In HSE06, eleven vertical levels in amorphous oxides were 0.9 eV from measured absorption, photoemission and detrapping energies (root mean square), which misses our bar of 0.6, though an absorption also has the attraction that these leave out. The error in a change was 1.2 eV, against 2.1 for predicting none. HSE06's thermodynamic levels in two silicate glasses failed against redox potentials in melts: under 80% of pairs were in order, and changes were worse than predicting none. A melt compensates each charge and these cells don't, and the errors follow the defect's charge, by about 1 eV for each unit.", "definitions": "A level is the Fermi level at which two relaxed charges are equal in energy, whatever barrier lies between them. A vertical level keeps the atoms of its first charge, and has no attraction between electron and hole. Each method's edges are its own highest filled and lowest empty levels of the same cell with nothing added. They can be tail states, and they and the film's own traps can lie on the miscoordinated atoms that a fast quench leaves. U is the level at which a charge gains an electron less that at which it loses one. It is given only at sites where every carrier is on or beside the defect, and the spin on the Sb changes in both steps with no bond between anions made or broken, so its mean needn't be the difference of the mean levels. A carrier counts as spread if under about half of it lies in a sphere of 15 atoms' volume. So small a cell can't hold a shallow, hydrogen-like state. A state with no unpaired electron is spin-restricted. Each method has its own state of each charge, which is the lowest that it found, except that one with a spread carrier has to be 0.7 eV lower to count, and one with a carrier trapped elsewhere 0.5 eV. Charges that weren't tried can be lower, as the film itself can trap further carriers. A bond is any contact within 0.45 Å of the covalent radii's sum that no third atom bridges at over 80°. Formation energies have the Fermi level at the method's own valence edge, and exchange atoms with rhombohedral Sb and fcc Al. They leave out what the glass itself gained, where undoing the defect shows a gain. If the Sb held all the change, its formal valence would be the charge plus 3. An atom's spin or share is that in its Voronoi cell.", "charges_tried": ["+2", "+1", "0", "−1"], "site": "5 of 6", "place_angstrom": [5.61, 0.79, 7.33], "bonds_of_the_Al_that_was_there_in_r2scan": "O at 1.74, O at 1.79, O at 1.83, O at 1.84, O at 2.19 Å", "the_host_cells_atoms_by_number_of_bonds_in_r2scan": {"Al": {"4": 20, "5": 8, "6": 2}, "Mg": {"4": 2, "5": 10, "6": 3}, "O": {"2": 1, "3": 31, "4": 27, "5": 1}}, "structure_before_relaxing_made_from_the_r2scan_host": {"lattice_angstrom": [[10.273, 0.013, -0.194], [0.013, 10.474, -0.125], [-0.193, -0.126, 10.671]], "positions_angstrom": {"Al1": [0.0, 4.63, 5.77], "Al2": [-0.74, 8.29, 9.81], "Al3": [2.14, 2.19, 1.51], "Al4": [6.26, 0.18, 3.02], "Al5": [10.37, 5.87, 7.88], "Al6": [6.32, 7.61, 3.11], "Al7": [8.72, 0.2, 7.76], "Al8": [4.37, 4.16, 2.86], "Al9": [6.76, 8.3, 8.39], "Al10": [1.55, 3.83, 8.98], "Al11": [5.76, 2.62, 5.35], "Al12": [2.84, 1.79, 7.32], "Al13": [0.47, 4.34, 3.22], "Al14": [10.03, 9.59, 5.13], "Al15": [5.67, 7.75, 0.19], "Al16": [7.42, 4.69, 3.81], "Al17": [0.39, 2.0, 6.72], "Al18": [4.22, 7.07, 7.0], "Al19": [1.99, 5.23, 0.73], "Al20": [8.89, 7.08, 4.88], "Al21": [1.87, 9.85, 3.3], "Al22": [3.37, 7.09, 2.07], "Al23": [8.21, 9.26, 1.19], "Al24": [4.04, 2.25, 9.88], "Al25": [7.39, 5.6, 9.56], "Al26": [3.21, 9.49, 5.88], "Al27": [6.65, 3.67, 0.79], "Al28": [2.37, 7.4, 9.91], "Al29": [8.36, 1.2, 10.35], "Mg30": [6.28, 5.41, 6.61], "Mg31": [3.41, 10.07, 0.82], "Mg32": [1.05, 0.64, 9.88], "Mg33": [7.96, 3.09, 7.39], "Mg34": [3.9, 9.6, 8.66], "Mg35": [5.98, 0.21, 10.63], "Mg36": [9.9, 3.89, 0.16], "Mg37": [1.71, 7.2, 4.77], "Mg38": [6.58, 9.02, 5.76], "Mg39": [1.33, 8.95, 7.93], "Mg40": [2.93, 4.34, 5.94], "Mg41": [3.59, 1.8, 4.21], "Mg42": [4.37, 4.91, 9.1], "Mg43": [9.98, 1.05, 2.37], "Mg44": [0.39, 7.25, 2.09], "O45": [5.7, 1.5, 4.0], "O46": [10.15, 7.26, 3.76], "O47": [1.33, 4.84, 7.26], "O48": [9.46, 6.09, 6.3], "O49": [1.82, 7.02, 0.8], "O50": [4.99, 0.96, 9.04], "O51": [2.54, 5.44, 9.72], "O52": [7.84, 9.97, 10.31], "O53": [6.24, 9.16, 3.88], "O54": [4.87, 9.74, 6.64], "O55": [8.09, 7.31, 9.12], "O56": [8.47, 1.66, 8.68], "O57": [9.7, 8.46, 0.71], "O58": [0.56, 7.33, 8.94], "O59": [0.38, 5.21, 1.72], "O60": [7.21, 9.8, 7.57], "O61": [4.3, 3.75, 4.61], "O62": [-0.16, 4.63, 9.3], "O63": [9.19, 4.47, 3.9], "O64": [2.23, 8.13, 3.03], "O65": [3.18, 5.26, 2.06], "O66": [3.04, 1.4, 0.02], "O67": [9.75, 0.51, 6.35], "O68": [9.53, 3.25, 6.27], "O69": [-0.35, 9.75, 8.82], "O70": [7.2, 2.04, 0.5], "O71": [3.58, 2.65, 2.39], "O72": [1.2, 8.77, 5.97], "O73": [5.58, 8.85, 9.58], "O74": [4.86, 6.79, 2.92], "O75": [3.26, 3.12, 8.54], "O76": [2.59, 0.02, 7.49], "O77": [5.27, 10.39, 1.46], "O78": [1.7, 3.54, 0.2], "O79": [7.38, 6.5, 4.08], "O80": [0.81, 2.7, 2.74], "O81": [6.86, 1.73, 6.55], "O82": [6.26, 4.2, 2.49], "O83": [1.39, 5.01, 4.65], "O84": [1.92, 0.38, 2.01], "O85": [6.06, 7.38, 7.02], "O86": [0.24, 10.21, 3.8], "O87": [3.47, 7.71, 5.59], "O88": [10.11, 1.62, 0.37], "O89": [4.01, 7.94, 0.6], "O90": [4.95, 3.56, 10.54], "O91": [1.08, 2.06, 8.36], "O92": [7.18, 4.68, 8.12], "O93": [6.96, 7.98, 1.43], "O94": [2.16, 9.3, 9.86], "O95": [4.42, 1.91, 6.47], "O96": [6.82, 4.07, 5.32], "O97": [4.34, 5.33, 7.08], "O98": [3.04, -0.04, 4.55], "O99": [5.75, 6.18, 9.93], "O100": [3.27, 7.72, 8.31], "O101": [1.92, 2.39, 5.91], "O102": [8.03, 0.1, 2.45], "O103": [8.56, 8.67, 5.49], "O104": [8.01, 4.65, 0.22], "Sb105": [5.61, 0.79, 7.33]}}, "gap_in_hse06_ev": 5.15, "gap_in_r2scan_ev": 4.05, "levels": [{"charges": "+2/+1", "above_valence_edge_in_hse06_ev": 2.31, "below_conduction_edge_in_hse06_ev": 2.83, "above_valence_edge_in_r2scan_ev": 1.36}, {"charges": "+1/0", "above_valence_edge_in_hse06_ev": 1.48, "below_conduction_edge_in_hse06_ev": 3.67, "above_valence_edge_in_r2scan_ev": 0.65}, {"charges": "0/−1", "above_valence_edge_in_hse06_ev": 4.92, "below_conduction_edge_in_hse06_ev": 0.23, "above_valence_edge_in_r2scan_ev": 4.0}, {"charges": "+2/0", "above_valence_edge_in_hse06_ev": 1.9, "below_conduction_edge_in_hse06_ev": 3.25, "above_valence_edge_in_r2scan_ev": 1.01}], "vertical_levels": [{"from_charge": "+2", "to_charge": "+1", "above_valence_edge_in_hse06_ev": 4.23, "below_conduction_edge_in_hse06_ev": 0.92}, {"from_charge": "+1", "to_charge": "+2", "above_valence_edge_in_hse06_ev": 0.3, "below_conduction_edge_in_hse06_ev": 4.84}, {"from_charge": "+1", "to_charge": "0", "above_valence_edge_in_hse06_ev": 3.63, "below_conduction_edge_in_hse06_ev": 1.51}, {"from_charge": "0", "to_charge": "+1", "above_valence_edge_in_hse06_ev": -0.24, "below_conduction_edge_in_hse06_ev": 5.38, "notes_on_hse06": ["Here it lies within the valence band."]}, {"from_charge": "−1", "to_charge": "0", "above_valence_edge_in_hse06_ev": 2.44, "below_conduction_edge_in_hse06_ev": 2.7}], "u_by_charge_in_hse06_ev": {"+1": -0.83, "0": 3.44}, "states_in_hse06": [{"charge": "+2", "unpaired_electrons": 0, "lowest_of_the_charges_tried_at_fermi_levels": "below 1.90 eV", "formation_energy_in_r2scan_ev": 3.46, "correction_included_in_hse06_ev": 1.18, "bonds_of_the_added_Sb": "O at 1.87, O at 1.89, O at 1.93, O at 1.94, O at 2.07 Å", "unpaired_electrons_tried_in_either_method": [0], "starts": {"HSE06": 1, "r²SCAN": 15}, "largest_force_ev_per_angstrom": 0.012, "relaxed_positions_of_atoms_that_moved_over_0.15_angstrom": {"Al6": [6.49, 7.7, 2.97], "Al11": [5.73, 2.78, 5.24], "Al15": [5.61, 7.75, 0.42], "Al22": [3.35, 7.18, 1.92], "Al23": [8.33, 9.36, 1.15], "Mg33": [8.13, 3.21, 7.52], "Mg34": [3.79, 9.53, 8.88], "Mg38": [6.64, 8.79, 5.72], "O54": [4.96, 9.73, 6.42], "O57": [9.82, 8.56, 0.69], "O74": [5.1, 7.08, 2.22], "O76": [2.75, 0.0, 7.51], "O81": [6.93, 1.92, 6.48], "O89": [3.88, 8.07, 0.4], "O93": [7.17, 8.07, 1.36]}}, {"charge": "+1", "unpaired_electrons": 1, "carriers": "on or beside the defect", "formation_energy_in_r2scan_ev": 4.82, "correction_included_in_hse06_ev": 0.42, "bonds_of_the_added_Sb": "O at 1.93, O at 1.96, O at 1.98, O at 2.14, O at 2.29 Å", "atoms_with_most_spin": [{"atom": "Sb105", "spin": 0.36}, {"atom": "O50", "spin": 0.21, "from_the_added_atom_angstrom": 2.1, "bonds": "Al at 1.81, Mg at 1.99, Mg at 2.05, Sb at 2.14 Å"}, {"atom": "O81", "spin": 0.17, "from_the_added_atom_angstrom": 1.9, "bonds": "Al at 1.89, Sb at 1.93, Mg at 2.02 Å"}], "unpaired_electrons_tried_in_either_method": [1], "starts": {"HSE06": 1, "r²SCAN": 22}, "largest_force_ev_per_angstrom": 0.016, "relaxed_positions_of_atoms_that_moved_over_0.15_angstrom": {"Al7": [8.86, 0.11, 7.78], "Al11": [5.74, 2.71, 5.22], "Al24": [3.87, 2.32, 10.09], "Mg41": [3.57, 1.79, 4.05], "O50": [4.72, 0.9, 9.33], "O54": [5.0, 9.81, 6.59], "O60": [7.39, 9.67, 7.52], "O66": [2.86, 1.43, 0.09], "O81": [7.02, 1.78, 6.26], "O95": [4.53, 2.07, 6.61], "Sb105": [5.85, 0.9, 7.52]}}, {"charge": "0", "unpaired_electrons": 0, "carriers": "on or beside the defect", "lowest_of_the_charges_tried_at_fermi_levels": "above 1.90 eV and below 4.92 eV", "formation_energy_in_r2scan_ev": 5.48, "bonds_of_the_added_Sb": "O at 1.90, O at 1.98, O at 2.03, O at 2.35, Mg at 3.01 Å", "unpaired_electrons_tried_in_either_method": [0, 2], "starts": {"HSE06": 1, "r²SCAN": 28}, "largest_force_ev_per_angstrom": 0.014, "relaxed_positions_of_atoms_that_moved_over_0.15_angstrom": {"Al3": [2.09, 2.29, 1.89], "Al4": [6.46, -0.04, 3.18], "Al5": [10.19, 5.72, 8.08], "Al6": [6.28, 7.42, 3.05], "Al8": [4.48, 4.34, 2.73], "Al10": [1.71, 3.83, 8.91], "Al19": [1.86, 5.13, 0.57], "Al20": [9.0, 7.08, 4.78], "Al22": [3.31, 6.97, 1.99], "Al24": [3.68, 2.54, 10.6], "Al25": [7.31, 5.39, 9.29], "Al26": [3.37, 9.63, 5.82], "Al29": [8.21, 1.22, 10.37], "Mg30": [6.06, 5.31, 6.66], "Mg31": [3.47, 9.89, 0.84], "Mg32": [0.86, 0.63, 10.0], "Mg33": [7.93, 3.28, 7.4], "Mg34": [3.74, 9.68, 8.9], "Mg35": [5.76, 0.31, 10.89], "Mg36": [9.71, 3.89, 0.21], "Mg38": [6.68, 8.89, 5.76], "Mg40": [3.0, 4.13, 5.7], "Mg41": [4.22, 1.23, 3.32], "Mg42": [4.53, 4.73, 9.01], "Mg43": [9.79, 1.13, 2.47], "Mg44": [0.34, 7.17, 1.97], "O45": [6.0, 1.4, 4.03], "O46": [10.25, 7.21, 3.62], "O47": [1.18, 4.73, 7.42], "O48": [9.67, 6.22, 6.17], "O50": [3.91, 0.8, 10.34], "O51": [2.74, 5.39, 9.73], "O52": [7.67, 10.05, 10.39], "O53": [6.22, 8.92, 3.9], "O54": [5.08, 9.9, 6.39], "O59": [0.36, 5.06, 1.72], "O60": [7.35, 9.65, 7.53], "O61": [4.38, 3.64, 4.38], "O62": [-1.65, 5.0, 8.4], "O64": [2.35, 8.19, 2.94], "O65": [2.99, 5.15, 2.04], "O66": [2.12, 3.09, 0.29], "O70": [7.05, 2.08, 0.52], "O71": [3.82, 2.64, 2.04], "O74": [4.86, 6.45, 2.81], "O75": [3.35, 3.0, 8.77], "O76": [2.79, 0.03, 7.49], "O77": [5.18, 10.4, 1.83], "O78": [0.61, 4.77, -0.83], "O80": [0.81, 2.69, 2.97], "O81": [6.99, 1.74, 6.43], "O84": [2.13, 0.5, 1.97], "O87": [3.52, 7.85, 5.57], "O88": [9.92, 1.73, 0.48], "O90": [4.86, 3.8, 10.82], "O92": [6.32, 4.23, 8.25], "O95": [4.5, 2.12, 6.56], "O97": [4.11, 5.35, 6.91], "O98": [3.14, 0.04, 4.46], "O99": [5.79, 6.29, 9.69], "O101": [1.94, 2.45, 6.11], "O102": [8.1, -0.04, 2.49], "O103": [8.63, 8.71, 5.3], "Sb105": [5.76, 0.92, 7.62]}}, {"charge": "−1", "unpaired_electrons": 1, "carriers": "on or beside the defect", "lowest_of_the_charges_tried_at_fermi_levels": "above 4.92 eV", "formation_energy_in_r2scan_ev": 9.48, "correction_included_in_hse06_ev": -0.04, "bonds_of_the_added_Sb": "O at 1.97, O at 2.01, O at 2.32, Al at 2.81, Mg at 2.88, Mg at 3.00 Å", "atoms_with_most_spin": [{"atom": "Sb105", "spin": 0.44}, {"atom": "Al12", "spin": 0.12, "from_the_added_atom_angstrom": 2.8, "bonds": "O at 1.76, O at 1.82, O at 1.83, O at 1.84, Sb at 2.81 Å"}], "other_minima": [{"uncorrected_energy_over_this_in_hse06_ev": 0.22, "unpaired_electrons": 1}], "unpaired_electrons_tried_in_either_method": [1], "starts": {"HSE06": 2, "r²SCAN": 33}, "largest_force_ev_per_angstrom": 0.033, "relaxed_positions_of_atoms_that_moved_over_0.15_angstrom": {"Al3": [2.28, 2.36, 2.08], "Al4": [6.42, -0.07, 3.07], "Al5": [10.17, 5.75, 8.04], "Al6": [6.31, 7.46, 3.01], "Al8": [4.46, 4.66, 2.93], "Al9": [6.65, 8.12, 8.41], "Al10": [1.69, 3.81, 8.77], "Al11": [6.24, 2.34, 5.36], "Al12": [3.3, 1.84, 7.15], "Al17": [0.49, 2.0, 6.89], "Al19": [1.92, 5.12, 0.55], "Al22": [3.27, 7.06, 1.89], "Al24": [3.68, 2.5, 10.29], "Al25": [7.3, 5.4, 9.23], "Al28": [2.34, 7.27, 9.83], "Al29": [8.21, 1.22, 10.4], "Mg30": [5.68, 5.05, 6.31], "Mg32": [0.8, 0.71, 10.01], "Mg33": [8.01, 3.3, 7.46], "Mg34": [3.68, 9.7, 8.89], "Mg35": [5.81, 0.27, 10.82], "Mg36": [9.66, 3.95, 0.07], "Mg38": [6.64, 8.85, 5.77], "Mg40": [2.98, 4.32, 5.72], "Mg41": [4.11, 1.56, 4.13], "Mg42": [4.57, 4.82, 9.0], "Mg43": [9.85, 1.14, 2.44], "Mg44": [0.31, 7.12, 1.94], "O45": [6.07, 1.37, 3.97], "O46": [10.24, 7.21, 3.62], "O47": [1.14, 4.78, 7.36], "O48": [9.54, 6.16, 6.19], "O50": [3.98, 0.8, 10.28], "O51": [2.81, 5.43, 9.75], "O52": [7.71, 10.03, 10.38], "O53": [6.21, 8.94, 3.9], "O54": [5.03, 9.85, 6.52], "O59": [0.34, 5.04, 1.68], "O60": [7.37, 9.54, 7.54], "O61": [4.52, 4.89, 4.64], "O62": [-1.53, 4.85, 8.59], "O64": [2.37, 8.23, 2.92], "O65": [2.98, 5.27, 2.05], "O66": [2.36, 3.04, 0.45], "O70": [7.07, 2.05, 0.59], "O71": [3.73, 2.91, 2.85], "O74": [4.92, 6.6, 2.51], "O75": [3.34, 3.0, 8.59], "O76": [2.75, 0.13, 7.45], "O77": [5.27, 10.23, 1.67], "O78": [0.75, 4.73, -0.81], "O80": [0.82, 2.69, 2.99], "O81": [7.13, 1.48, 6.59], "O84": [2.23, 0.57, 2.03], "O85": [5.92, 7.28, 7.0], "O86": [0.36, 10.29, 3.75], "O88": [9.92, 1.74, 0.48], "O89": [3.95, 7.96, 0.46], "O90": [4.86, 3.67, 10.71], "O91": [0.93, 2.13, 8.6], "O92": [6.33, 4.32, 8.09], "O94": [1.99, 9.45, 9.93], "O95": [4.55, 2.38, 5.93], "O96": [6.98, 3.9, 5.34], "O97": [3.94, 5.38, 7.15], "O99": [5.8, 6.34, 9.69], "O100": [3.13, 7.88, 8.28], "O101": [2.01, 2.49, 6.15], "O102": [8.12, -0.05, 2.51], "O103": [8.64, 8.71, 5.28], "O104": [7.84, 4.65, 0.11], "Sb105": [5.8, 0.77, 7.86]}}]}